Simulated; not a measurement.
{"formula": "K2ZnHfO4", "space_group": "I-4", "property": "band gap", "method": {"name": "HSE06, without phonons or spin–orbit coupling, but for the values that name the coupling", "program": "dft", "known_error": "In our tests on crystals other than halides to which it gave 4 to 6 eV, HSE06 missed 14 measured band gaps by 0.4 eV on average, nearly always too narrow, and 28 edges of absorption by as much, either way."}, "notes": ["The change that spin–orbit coupling makes to the gap is from HSE06 made self-consistent with it.", "Coordinates of k are in the reciprocal axes of the conventional cell."], "values": {"band_gap_eV": 4.68, "gap_type": "indirect", "valence_top_at": "zone-boundary point k = (0.5, 0.5, 0.5)", "conduction_bottom_at": "Γ", "least_direct_gap_eV": 5.14, "least_direct_gap_at": "Γ", "band_gap_with_spin_orbit_eV": 4.64, "least_direct_gap_with_spin_orbit_eV": 5.13}, "structure": {"cell": {"a": 5.806, "c": 8.06}, "sites": [["K", "2a", 0, 0, 0], ["K", "2c", 0, 0.5, 0.25], ["Zn", "2b", 0, 0, 0.5], ["Hf", "2d", 0, 0.5, 0.75], ["O", "8g", 0.1454, 0.257, 0.6194]], "relaxed_in": "r²SCAN", "starting_structure": "a calculated one from the Alexandria database"}, "ground_state": {"method": "r²SCAN", "program": "dft", "energy_above_hull_meV_per_atom": 55, "band_gap_eV": 3.59, "band_gap_with_spin_orbit_eV": 3.55, "magnetic_order": "none"}, "run_times": {"this_property": ["HSE06 single point (8 atoms, 4×4×4 k-mesh): 9 s on 16 vCPUs (Intel Xeon).", "HSE06 single point with band energies (8 atoms, 3×3×3 k-mesh, bands at 1 k-point): 6 s on 16 vCPUs (AMD EPYC).", "HSE06+SOC single point with band energies (8 atoms, 3×3×3 k-mesh, bands at 1 k-point): 42 s on 16 vCPUs (Intel Xeon).", "Together these used 15 vCPU-minutes."]}}